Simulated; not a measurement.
{"material": "TaPd₃ on GaSb(110)", "family": "metallic compounds on III–V and II–VI semiconductors", "design": {"semiconductor": "GaSb", "face": "(110)", "contact": "TaPd3"}, "name": "TaPd₃ on GaSb(110)", "semiconductor": "GaSb", "semiconductor_face": "(110)", "contact": "TaPd3", "contact_structure": "relaxed from COD 1523443", "contact_space_group": "I4/mmm", "spin": "none, so any magnetic order is left out", "terminating_element": null, "segregated_element": null, "method": "Periodic cells of alternating semiconductor and contact, each with two interfaces and its own orientation of the contact, which takes the strain. The learned potential PET-MAD chose each cell's endings and arrangement. Our DFT code then relaxed all but the semiconductor's middle in r²SCAN (PAW, 480 eV). A barrier joins r²SCAN's Fermi level to the bulk's HSE06 band edges through the electrostatic potential in that middle, with spin–orbit coupling in the valence edge. It and the interface energy are means of the cell's two interfaces. The interface energy is against the bulk semiconductor and the strained contact, whose strain energy is the learned potential's, at the chemical potentials given, which are in the middle of any range that is left free, and against the pure element for any added atoms. That with no reservoir has each cell at the potentials that favour it least, of those that the two crystals allow. A relaxation has settled once its forces are under 0.12 eV/Å and the next step promises under 0.03 eV, or once they are under 0.35 eV/Å and two steps have gained under 0.03 eV.", "check_against_measurements": {"summary": "This method failed its comparison with measurements on such contacts. Against 47 published barriers of cleanly laid contacts on III–V crystals, nearly all pure metals and two on an antimony-covered face, it was 0.30 eV off (root mean square), and 0.19 eV too low on average. The difference between two contacts on one crystal was 0.22 eV off, which is worse than the 0.17 eV of predicting none, though the difference between two semiconductors under one metal did beat that. These compounds, the ordered alloys and interface energies are unchecked. So these values are this method's, and aren't known to be a real contact's.", "properties": {}}, "notes": ["every interface is clean and at 0 K; the search lets the outer 3 to 4 Å of each crystal mix, which for a reactive metal can take up most or all of the contact, as that may be only 11 Å thick", "the search is short and can miss the lowest arrangement, and the barriers have no image lowering or band bending", "the k-mesh is shifted to leave out the zone's centre, so states at a band's very edge aren't sampled; a negative barrier means that the Fermi level lies in the band, and its size is rough", "VASP supplied the band edges' small steps from the k-mesh to the true extrema, and the spin–orbit shift"], "caution": "Some of these results are doubtful; see the notes after them.", "electron_barrier_eV": 0.36, "hole_barrier_eV": 0.18, "hse06_band_gap_eV": 0.54, "interface_energy_J_per_m2": 0.05, "interface_energy_with_no_reservoir_J_per_m2": 0.57, "values_are": "means over the cells", "cells_without_a_result": 0, "barrier_standard_error_eV": 0.1, "barrier_standard_error_is": "from the 0.14 eV by which such a contact's cells usually scatter", "chemical_potentials_against_the_elements_eV": {"Ga": -0.23, "Sb": -0.23, "Ta": -0.98, "Pd": -0.33}, "cells": [{"contact_face": "(101)", "contact_strains_percent": [5.0, -2.6], "area_angstrom2": 53.2, "formula": "Ga27Pd38Sb25Ta9", "electron_barrier_eV": 0.33, "hole_barrier_eV": 0.2, "interface_energy_J_per_m2": 0.16, "k_mesh": [4, 4, 1], "largest_force_eV_per_angstrom": 0.055, "relaxation_settled": true, "thickest_mixed_layer_angstrom": 2.9, "contact_atoms": 47, "contact_atoms_over_3.6_angstrom_from_the_semiconductors": 23, "structure_from_the_learned_potential": {"lattice_angstrom": [[4.336, 6.132, 0.0], [-4.336, 6.132, 0.0], [-2.082, 1.146, 40.608]], "species": ["Ta", "Ta", "Ta", "Pd", "Pd", "Pd", "Pd", "Pd", "Pd", "Ga", "Pd", "Pd", "Ga", "Ga", "Sb", "Pd", "Sb", "Sb", "Ga", "Ga", "Ga", "Ga", "Sb", "Sb", "Sb", "Sb", "Ga", "Ga", "Sb", "Sb", "Ga", "Ga", "Sb", "Sb", "Ga", "Ga", "Sb", "Sb", "Ga", "Ga", "Sb", "Sb", "Ga", "Ga", "Sb", "Sb", "Ga", "Ga", "Sb", "Sb", "Ga", "Ga", "Ga", "Sb", "Ga", "Sb", "Ga", "Sb", "Ga", "Sb", "Pd", "Pd", "Pd", "Sb", "Sb", "Ga", "Pd", "Pd", "Ga", "Pd", "Pd", "Pd", "Pd", "Pd", "Pd", "Ta", "Ta", "Ta", "Pd", "Pd", "Pd", "Pd", "Pd", "Pd", "Pd", "Pd", "Pd", "Ta", "Ta", "Ta", "Pd", "Pd", "Pd", "Pd", "Pd", "Pd", "Pd", "Pd", "Pd"], "cartesian_positions_angstrom": [[-3.048, 6.768, -17.767], [1.336, 4.703, -17.572], [1.352, 8.822, -17.535], [3.027, 6.781, -16.835], [-1.261, 8.772, -16.811], [-1.214, 4.718, -16.716], [0.562, 10.91, -15.957], [0.535, 2.491, -15.811], [0.529, 6.828, -15.722], [-1.972, 6.824, -15.242], [2.311, 4.674, -15.065], [2.229, 8.868, -14.62], [3.678, 6.712, -14.426], [-0.3, 9.015, -14.382], [-0.16, 4.59, -14.092], [-2.973, 5.431, -13.449], [-2.022, 7.817, -12.166], [2.059, 7.852, -12.078], [-0.005, 6.133, -11.832], [-0.096, 0.259, -11.729], [-2.143, 9.159, -9.804], [-2.166, 3.122, -9.792], [-0.01, 10.775, -9.758], [0.038, 4.573, -9.726], [2.159, 7.692, -7.62], [-2.157, 7.659, -7.603], [0.012, 6.132, -7.579], [4.325, 6.154, -7.569], [0.0, 10.731, -5.42], [0.0, 4.599, -5.42], [-2.168, 9.198, -5.42], [-2.168, 3.066, -5.42], [-2.168, 7.665, -3.252], [2.168, 7.665, -3.252], [0.0, 0.0, -3.252], [0.0, 6.132, -3.252], [0.0, 10.731, -1.084], [0.0, 4.599, -1.084], [-2.168, 9.198, -1.084], [-2.168, 3.066, -1.084], [-2.168, 7.665, 1.084], [2.168, 7.665, 1.084], [-4.336, 6.132, 1.084], [0.0, 6.132, 1.084], [0.0, 10.731, 3.252], [0.0, 4.599, 3.252], [2.168, 3.066, 3.252], [-2.168, 3.066, 3.252], [-2.168, 7.665, 5.42], [2.168, 7.665, 5.42], [-4.336, 6.132, 5.42], [0.0, 6.132, 5.42], [2.191, 3.142, 7.515], [-0.027, 4.576, 7.582], [2.158, 9.149, 7.628], [0.022, 10.764, 7.661], [-0.016, 6.222, 9.626], [-2.226, 7.816, 9.746], [-0.036, 0.15, 9.798], [2.075, 7.801, 9.903], [0.756, 10.11, 10.742], [-1.261, 6.287, 11.792], [-1.808, 9.303, 11.837], [-0.102, 3.934, 12.373], [-0.276, 11.773, 12.561], [0.437, 8.065, 12.558], [1.531, 5.845, 13.381], [-2.626, 3.927, 13.447], [-2.682, 7.816, 13.626], [-0.911, 1.774, 14.136], [-0.98, 9.848, 14.388], [-0.982, 5.973, 14.463], [0.791, 3.775, 15.199], [0.867, 7.92, 15.208], [-3.552, 5.89, 15.244], [2.539, 5.862, 15.977], [-1.773, 3.817, 16.012], [-1.734, 7.904, 16.225], [0.024, 5.856, 16.977], [0.011, 9.954, 16.963], [-0.021, 1.772, 16.922], [1.72, 7.902, 17.779], [-2.604, 5.863, 17.819], [1.73, 3.814, 17.808], [-0.855, 7.908, 18.708], [3.458, 5.858, 18.643], [-0.88, 3.813, 18.637], [0.907, 1.77, 19.527], [0.908, 5.868, 19.531], [0.907, 9.949, 19.53], [-1.649, 5.858, 20.418], [2.697, 3.818, 20.431], [2.667, 7.904, 20.353], [0.084, 7.905, 21.257], [0.089, 11.993, 21.276], [0.08, 3.807, 21.226], [-2.505, 7.895, 22.14], [1.795, 5.853, 22.091], [-2.521, 3.827, 22.112]]}, "structure_relaxed_in_r2scan": {"lattice_angstrom": [[4.336, 6.132, 0.0], [-4.336, 6.132, 0.0], [-2.043, 1.135, 40.583]], "species": ["Ta", "Ta", "Ta", "Pd", "Pd", "Pd", "Pd", "Pd", "Pd", "Ga", "Pd", "Pd", "Ga", "Ga", "Sb", "Pd", "Sb", "Sb", "Ga", "Ga", "Ga", "Ga", "Sb", "Sb", "Sb", "Sb", "Ga", "Ga", "Sb", "Sb", "Ga", "Ga", "Sb", "Sb", "Ga", "Ga", "Sb", "Sb", "Ga", "Ga", "Sb", "Sb", "Ga", "Ga", "Sb", "Sb", "Ga", "Ga", "Sb", "Sb", "Ga", "Ga", "Ga", "Sb", "Ga", "Sb", "Ga", "Sb", "Ga", "Sb", "Pd", "Pd", "Pd", "Sb", "Sb", "Ga", "Pd", "Pd", "Ga", "Pd", "Pd", "Pd", "Pd", "Pd", "Pd", "Ta", "Ta", "Ta", "Pd", "Pd", "Pd", "Pd", "Pd", "Pd", "Pd", "Pd", "Pd", "Ta", "Ta", "Ta", "Pd", "Pd", "Pd", "Pd", "Pd", "Pd", "Pd", "Pd", "Pd"], "cartesian_positions_angstrom": [[-3.078, 6.774, -17.739], [1.316, 4.721, -17.573], [1.334, 8.824, -17.535], [2.997, 6.795, -16.83], [-1.257, 8.799, -16.794], [-1.223, 4.713, -16.687], [0.54, 10.914, -15.984], [0.521, 2.516, -15.83], [0.523, 6.836, -15.711], [-1.978, 6.87, -15.231], [2.289, 4.69, -15.055], [2.244, 8.859, -14.561], [3.666, 6.713, -14.457], [-0.298, 9.062, -14.356], [-0.172, 4.604, -14.087], [-3.032, 5.396, -13.509], [-1.982, 7.781, -12.148], [2.123, 7.81, -12.056], [0.038, 6.12, -11.808], [-0.034, 0.224, -11.712], [-2.128, 9.141, -9.802], [-2.164, 3.128, -9.798], [-0.012, 10.755, -9.714], [0.055, 4.557, -9.703], [2.162, 7.696, -7.625], [-2.151, 7.657, -7.597], [0.018, 6.127, -7.574], [4.328, 6.156, -7.562], [0.0, 10.731, -5.42], [0.0, 4.599, -5.42], [-2.168, 9.198, -5.42], [-2.168, 3.066, -5.42], [-2.168, 7.665, -3.252], [2.168, 7.665, -3.252], [0.0, 0.0, -3.252], [0.0, 6.132, -3.252], [0.0, 10.731, -1.084], [0.0, 4.599, -1.084], [-2.168, 9.198, -1.084], [-2.168, 3.066, -1.084], [-2.168, 7.665, 1.084], [2.168, 7.665, 1.084], [-4.336, 6.132, 1.084], [0.0, 6.132, 1.084], [0.0, 10.731, 3.252], [0.0, 4.599, 3.252], [2.168, 3.066, 3.252], [-2.168, 3.066, 3.252], [-2.168, 7.665, 5.42], [2.168, 7.665, 5.42], [-4.336, 6.132, 5.42], [0.0, 6.132, 5.42], [2.217, 3.148, 7.51], [-0.004, 4.587, 7.582], [2.175, 9.178, 7.579], [0.043, 10.773, 7.669], [-0.019, 6.279, 9.605], [-2.24, 7.847, 9.744], [-0.04, 0.162, 9.838], [2.078, 7.836, 9.836], [0.707, 10.046, 10.733], [-1.214, 6.314, 11.801], [-1.865, 9.32, 11.863], [-0.118, 3.939, 12.456], [-0.258, 11.772, 12.557], [0.444, 8.053, 12.609], [1.554, 5.831, 13.366], [-2.656, 3.924, 13.417], [-2.714, 7.79, 13.634], [-0.959, 1.765, 14.162], [-1.002, 9.828, 14.385], [-0.992, 5.955, 14.458], [0.76, 3.786, 15.195], [0.857, 7.91, 15.213], [-3.574, 5.878, 15.24], [2.523, 5.849, 15.987], [-1.795, 3.811, 16.001], [-1.744, 7.903, 16.201], [0.007, 5.854, 16.975], [-0.011, 9.955, 16.961], [-0.035, 1.763, 16.931], [1.711, 7.903, 17.789], [-2.616, 5.852, 17.808], [1.719, 3.809, 17.81], [-0.863, 7.903, 18.675], [3.454, 5.858, 18.641], [-0.886, 3.808, 18.628], [0.906, 1.763, 19.519], [0.906, 5.833, 19.52], [0.91, 9.966, 19.524], [-1.642, 5.855, 20.403], [2.706, 3.812, 20.429], [2.671, 7.901, 20.359], [0.088, 7.898, 21.22], [0.102, 11.989, 21.271], [0.088, 3.805, 21.211], [-2.498, 7.889, 22.127], [1.806, 5.854, 22.066], [-2.506, 3.824, 22.094]]}}, {"contact_face": "(103)", "contact_strains_percent": [3.1, -6.5], "area_angstrom2": 53.2, "formula": "Ga28Pd39Sb28Ta10", "electron_barrier_eV": 0.38, "hole_barrier_eV": 0.16, "interface_energy_J_per_m2": -0.07, "k_mesh": [4, 4, 1], "largest_force_eV_per_angstrom": 0.065, "relaxation_settled": true, "thickest_mixed_layer_angstrom": 1.6, "contact_atoms": 49, "contact_atoms_over_3.6_angstrom_from_the_semiconductors": 26, "structure_from_the_learned_potential": {"lattice_angstrom": [[4.336, 6.132, 0.0], [-4.336, 6.132, 0.0], [-2.777, -2.194, 43.539]], "species": ["Pd", "Pd", "Pd", "Pd", "Ta", "Ta", "Pd", "Pd", "Pd", "Pd", "Pd", "Pd", "Ga", "Sb", "Ga", "Sb", "Pd", "Sb", "Ga", "Sb", "Ga", "Sb", "Ga", "Ga", "Sb", "Ga", "Sb", "Ga", "Sb", "Sb", "Sb", "Ga", "Ga", "Sb", "Sb", "Ga", "Ga", "Sb", "Sb", "Ga", "Ga", "Sb", "Sb", "Ga", "Ga", "Sb", "Sb", "Ga", "Ga", "Sb", "Sb", "Ga", "Ga", "Sb", "Ga", "Sb", "Ga", "Ga", "Ga", "Sb", "Sb", "Ga", "Sb", "Sb", "Ga", "Pd", "Pd", "Sb", "Ga", "Sb", "Ga", "Pd", "Pd", "Pd", "Pd", "Pd", "Pd", "Ta", "Ta", "Pd", "Pd", "Pd", "Pd", "Pd", "Pd", "Ta", "Ta", "Pd", "Pd", "Pd", "Pd", "Pd", "Pd", "Ta", "Ta", "Pd", "Pd", "Pd", "Pd", "Pd", "Pd", "Ta", "Ta", "Pd", "Pd"], "cartesian_positions_angstrom": [[-1.22, 4.701, -18.295], [0.982, 1.621, -18.282], [0.878, 6.468, -17.806], [-1.277, 9.535, -17.765], [-1.372, 2.077, -17.214], [-3.562, 5.162, -17.198], [0.666, 3.834, -16.639], [-1.439, 6.917, -16.614], [2.773, 5.734, -15.911], [0.708, 8.676, -15.779], [0.52, 1.248, -15.472], [-1.706, 4.403, -15.444], [-1.784, 9.052, -15.23], [0.325, 5.99, -14.815], [-1.468, 2.188, -14.283], [0.298, 11.005, -14.186], [0.725, 3.539, -13.685], [-2.275, 7.882, -12.098], [-0.066, 6.219, -12.07], [2.21, 7.601, -11.833], [-4.252, 6.154, -11.725], [-0.008, 4.665, -9.856], [2.137, 3.068, -9.795], [-2.106, 3.075, -9.719], [0.026, 10.655, -9.691], [-0.012, 6.137, -7.618], [-2.177, 7.685, -7.603], [0.016, 12.26, -7.58], [2.183, 7.65, -7.576], [0.0, 10.731, -5.42], [0.0, 4.599, -5.42], [-2.168, 9.198, -5.42], [-2.168, 3.066, -5.42], [-2.168, 7.665, -3.252], [2.168, 7.665, -3.252], [0.0, 0.0, -3.252], [0.0, 6.132, -3.252], [0.0, 10.731, -1.084], [0.0, 4.599, -1.084], [-2.168, 9.198, -1.084], [-2.168, 3.066, -1.084], [-2.168, 7.665, 1.084], [2.168, 7.665, 1.084], [-4.336, 6.132, 1.084], [0.0, 6.132, 1.084], [0.0, 10.731, 3.252], [0.0, 4.599, 3.252], [2.168, 3.066, 3.252], [-2.168, 3.066, 3.252], [-2.168, 7.665, 5.42], [2.168, 7.665, 5.42], [-4.336, 6.132, 5.42], [0.0, 6.132, 5.42], [0.025, 10.704, 7.561], [2.161, 3.086, 7.583], [-0.018, 4.614, 7.604], [2.183, 9.177, 7.615], [0.024, 12.234, 9.703], [-0.078, 6.191, 9.751], [2.17, 7.599, 9.78], [-2.214, 7.745, 9.784], [2.146, 3.37, 11.808], [-0.189, 4.648, 11.93], [0.026, 10.9, 12.004], [-1.428, 2.176, 12.248], [-2.517, 3.877, 13.72], [3.969, 6.645, 13.796], [-2.59, 8.34, 14.232], [-0.368, 5.337, 14.516], [1.838, 7.498, 15.072], [-0.165, 10.609, 15.324], [-0.387, 2.98, 15.611], [-2.482, 6.054, 15.647], [1.681, 4.655, 15.963], [-0.615, 7.99, 16.004], [3.755, 6.575, 16.8], [1.618, 9.657, 16.814], [1.504, 2.22, 17.382], [-0.623, 5.268, 17.383], [1.397, 7.03, 17.904], [-0.747, 10.111, 17.96], [-2.989, 5.752, 18.443], [-0.831, 2.67, 18.47], [1.254, 4.461, 19.013], [-0.92, 7.532, 19.0], [1.174, 9.298, 19.595], [3.341, 6.231, 19.589], [-1.069, 4.938, 20.173], [1.104, 1.868, 20.182], [1.009, 6.712, 20.709], [-1.158, 9.774, 20.726], [-1.248, 2.35, 21.272], [-3.418, 5.418, 21.264], [-1.317, 7.192, 21.856], [0.846, 4.126, 21.85], [0.775, 8.957, 22.436], [2.939, 5.897, 22.431], [-1.483, 4.606, 22.975], [0.686, 1.533, 22.983], [0.597, 6.374, 23.536], [-1.577, 9.444, 23.524], [0.52, 11.218, 24.096], [2.687, 8.153, 24.116], [-1.723, 6.851, 24.711], [0.445, 3.781, 24.692]]}, "structure_relaxed_in_r2scan": {"lattice_angstrom": [[4.336, 6.132, 0.0], [-4.336, 6.132, 0.0], [-2.705, -2.134, 43.554]], "species": ["Pd", "Pd", "Pd", "Pd", "Ta", "Ta", "Pd", "Pd", "Pd", "Pd", "Pd", "Pd", "Ga", "Sb", "Ga", "Sb", "Pd", "Sb", "Ga", "Sb", "Ga", "Sb", "Ga", "Ga", "Sb", "Ga", "Sb", "Ga", "Sb", "Sb", "Sb", "Ga", "Ga", "Sb", "Sb", "Ga", "Ga", "Sb", "Sb", "Ga", "Ga", "Sb", "Sb", "Ga", "Ga", "Sb", "Sb", "Ga", "Ga", "Sb", "Sb", "Ga", "Ga", "Sb", "Ga", "Sb", "Ga", "Ga", "Ga", "Sb", "Sb", "Ga", "Sb", "Sb", "Ga", "Pd", "Pd", "Sb", "Ga", "Sb", "Ga", "Pd", "Pd", "Pd", "Pd", "Pd", "Pd", "Ta", "Ta", "Pd", "Pd", "Pd", "Pd", "Pd", "Pd", "Ta", "Ta", "Pd", "Pd", "Pd", "Pd", "Pd", "Pd", "Ta", "Ta", "Pd", "Pd", "Pd", "Pd", "Pd", "Pd", "Ta", "Ta", "Pd", "Pd"], "cartesian_positions_angstrom": [[-1.243, 4.685, -18.298], [0.98, 1.607, -18.272], [0.844, 6.449, -17.816], [-1.296, 9.536, -17.771], [-1.381, 2.076, -17.25], [-3.593, 5.162, -17.229], [0.64, 3.845, -16.611], [-1.453, 6.884, -16.589], [2.72, 5.777, -15.868], [0.731, 8.576, -15.778], [0.517, 1.258, -15.469], [-1.742, 4.38, -15.469], [-1.762, 9.06, -15.3], [0.256, 5.949, -14.771], [-1.474, 2.179, -14.281], [0.275, 10.995, -14.215], [0.781, 3.52, -13.699], [-2.263, 7.895, -12.064], [-0.045, 6.257, -12.044], [2.245, 7.595, -11.812], [-4.212, 6.138, -11.723], [0.006, 4.693, -9.834], [2.141, 3.073, -9.776], [-2.083, 3.087, -9.717], [0.038, 10.651, -9.682], [-0.002, 6.148, -7.607], [-2.176, 7.691, -7.597], [0.02, 12.257, -7.574], [2.193, 7.662, -7.583], [0.0, 10.731, -5.42], [0.0, 4.599, -5.42], [-2.168, 9.198, -5.42], [-2.168, 3.066, -5.42], [-2.168, 7.665, -3.252], [2.168, 7.665, -3.252], [0.0, 0.0, -3.252], [0.0, 6.132, -3.252], [0.0, 10.731, -1.084], [0.0, 4.599, -1.084], [-2.168, 9.198, -1.084], [-2.168, 3.066, -1.084], [-2.168, 7.665, 1.084], [2.168, 7.665, 1.084], [-4.336, 6.132, 1.084], [0.0, 6.132, 1.084], [0.0, 10.731, 3.252], [0.0, 4.599, 3.252], [2.168, 3.066, 3.252], [-2.168, 3.066, 3.252], [-2.168, 7.665, 5.42], [2.168, 7.665, 5.42], [-4.336, 6.132, 5.42], [0.0, 6.132, 5.42], [0.021, 10.693, 7.547], [2.159, 3.073, 7.587], [-0.018, 4.607, 7.596], [2.182, 9.166, 7.603], [0.028, 12.198, 9.694], [-0.077, 6.16, 9.749], [2.173, 7.571, 9.741], [-2.217, 7.721, 9.778], [2.138, 3.319, 11.817], [-0.173, 4.599, 11.909], [-0.0, 10.87, 12.002], [-1.526, 2.157, 12.222], [-2.567, 3.852, 13.742], [3.975, 6.616, 13.784], [-2.582, 8.376, 14.292], [-0.394, 5.313, 14.48], [1.827, 7.498, 15.065], [-0.2, 10.592, 15.343], [-0.393, 2.99, 15.616], [-2.5, 6.028, 15.63], [1.65, 4.739, 15.959], [-0.625, 7.974, 16.012], [3.755, 6.609, 16.775], [1.616, 9.646, 16.795], [1.487, 2.214, 17.403], [-0.647, 5.258, 17.392], [1.394, 7.03, 17.908], [-0.757, 10.116, 17.924], [-3.01, 5.748, 18.433], [-0.846, 2.676, 18.489], [1.249, 4.463, 19.005], [-0.929, 7.533, 18.995], [1.161, 9.29, 19.593], [3.343, 6.224, 19.59], [-1.066, 4.943, 20.16], [1.106, 1.868, 20.179], [1.014, 6.724, 20.709], [-1.152, 9.783, 20.721], [-1.242, 2.365, 21.271], [-3.407, 5.424, 21.263], [-1.302, 7.208, 21.857], [0.867, 4.142, 21.844], [0.793, 8.982, 22.441], [2.961, 5.919, 22.433], [-1.45, 4.627, 22.979], [0.707, 1.559, 22.992], [0.634, 6.407, 23.551], [-1.547, 9.478, 23.542], [0.564, 11.261, 24.081], [2.721, 8.197, 24.111], [-1.675, 6.891, 24.717], [0.49, 3.833, 24.712]]}}], "notes_on_the_results": {"notes": ["in all of its cells the two crystals have mixed, so the interface isn't abrupt: the barrier there is that of the mixed layer found, and not of the contact's own crystal and face, and the interface energy includes the heat of that reaction, as far as this thin cell and short search let it go", "the search could add or remove atoms at the chemical potentials given, as if from a reservoir, and the interface energy includes what that gained; had the two crystals been their only source, with pure elements left over, the same cells would give 0.57 J/m², or less if those elements reacted in turn", "the calculated gap is 0.2 to 0.4 eV narrower than the measured one"]}, "run_times": ["structure search with the learned potential PET-MAD, 3 runs (99 to 162 atoms): 499 to 1,118 s each on 16 vCPUs (AMD EPYC).", "r²SCAN relaxation in our DFT code, 2 runs (99 to 105 atoms): 85 to 98 s each on 16 vCPUs (AMD EPYC).", "r²SCAN single point in our DFT code (99 atoms): 429 s on 16 vCPUs (AMD EPYC).", "r²SCAN single point in our DFT code (105 atoms): 207 s on 16 vCPUs (AMD EPYC)."]}